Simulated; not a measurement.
{"formula": "Ni0.75Pd0.25Si", "space_group": "Pnma", "property": "random alloy", "of": {"alloy": "Ni1-xPdxSi", "x": 0.25}, "method": {"name": "r²SCAN on a special quasirandom cell of 64 atoms, at 0 K and without the entropy of mixing", "program": "The DFT code, and icet 4.0 for the arrangement", "known_error": "We have no test on such alloys, and in our tests on six alloys of two metals, the mixing energy missed the measured or fitted one by 17 meV per atom on average, and by 48 in Cu–Au."}, "notes": ["Neither end member was found to have moments, and the cell was calculated without spin.", "The distances are means over each shared site's 10 nearest atoms.", "Our list of phases has no other structure of this formula, so none was compared."], "values": {"mixing_energy_meV_per_atom": 25.7, "interaction_parameter_eV_per_shared_site": 0.275, "formation_energy_eV_per_atom": -0.458, "density_g_per_cm3": 6.47, "volume_Å3_per_atom": 12.66, "volume_above_vegards_law_percent": 0.6, "mean_nearest_neighbour_distances_Å": {"Ni–Ni": 2.72, "Ni–Pd": 2.74, "Ni–Si": 2.36, "Pd–Pd": 2.79, "Pd–Si": 2.46}}, "structure": {"cell": {"a": 5.25, "b": 3.369, "c": 5.726}, "sites": [[{"Ni": 0.75, "Pd": 0.25}, "4c", 0.0058, 0.25, 0.1903], ["Si", "4c", 0.1787, 0.25, 0.5798]], "relaxed_in": "r²SCAN", "starting_structure": "one between the relaxed NiSi and PdSi, both begun in the structure of NiSi, which is a measured one from the Crystallography Open Database"}, "ground_state": {"method": "r²SCAN", "program": "dft", "energy_above_hull_meV_per_atom": 35}, "notes_on_the_results": {"notes": ["Among measured and predicted phases the hull is of NiSi2 (Fm-3m), NiPdSi (P4/nmm) and NiSi (Pnma), and lies 9 meV per atom below the end members in this structure, from which the mixing energy is taken.", "The mixing energy takes the end members on their usual meshes, and would be 25.4 meV per atom with them on the cell's own k-points. In our tests on small cells of metals, the k-points left errors of up to 4 meV per atom in the mixing energy.", "The structure is the supercell's average, in NiSi's symmetry, and the atoms lie up to 0.19 Å from its sites. A learned potential took the relaxation's first steps, and DFT finished it.", "The formation energy is relative to ferromagnetic fcc Ni, fcc Pd (ferromagnetic in r²SCAN, unlike the real metal; the moments lower it by about 10 meV per atom) and diamond Si."]}, "run_times": {"this_property": ["r²SCAN single point, 13 runs (8 atoms): from 5 s (350 k-points, light settings) to 58 s (1,000 k-points) on 4 vCPUs, summing to 5.5 min.", "r²SCAN single point (64 atoms, 5×5×5 k-mesh): 12 min on 16 vCPUs (AMD EPYC).", "r²SCAN relaxation, 3 runs: from 20 s (8 atoms, 320 k-points, 5 steps) to 31 min (64 atoms, 4×4×4 k-mesh, 5 steps) on 16 vCPUs, summing to 32 min.", "r²SCAN relaxation (8 atoms, 144 k-points, 5 steps): 26 s on 4 vCPUs (AMD EPYC).", "r²SCAN single point with band energies, 2 runs (8 atoms): 8 s (480 k-points, bands at 390 k-points) and 15 s (400 k-points, bands at 315 k-points) on 16 vCPUs.", "The learned potential PET-MAD, first guess at the structure, which DFT may not use (8 atoms): 11 s on 4 vCPUs (AMD EPYC).", "The learned potential PET-MAD, relaxations of the shaken end members, with the choice of their supercell (64 atoms): 36 s on 4 vCPUs (AMD EPYC).", "icet and the learned potential PET-MAD, search for a special quasirandom structure, and its relaxation to start DFT from (64 atoms): 42 s on 4 vCPUs (AMD EPYC).", "Together these used 12 vCPU-hours.", "Its runs, timed or not, include those on its pure end members."]}}